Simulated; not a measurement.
{"material": "amorphous Hf₄₆Al₃₈Si₁₆ oxide", "family": "amorphous high-κ oxides", "design": {"base": "Hf", "second": "Al", "second_percent": 38, "third": "Si", "third_percent": 16, "fourth": null, "fourth_percent": 0, "nitrogen": 0}, "nominal_atomic_percent": {"Al": 13.52, "Hf": 16.37, "O": 64.41, "Si": 5.69}, "method": "One cell of this glass, which learned potentials quenched from the melt and DFT then relaxed. One cell's values scatter about the glass's. Springs kept the hot anions from pairing. So fast a quench leaves more disorder than a real glass has, and the composition may really crystallise or unmix. VASP then calculated the cells in r²SCAN+rVV10 at one k-point, without spin. A cell counts as relaxed if no force is over 0.15 eV/Å. A learned potential proposes how the ions follow a strain or a field, and directions in which it slides are pinned. That can leave one cell's modulus a fifth too high. The moduli are Voigt's averages, an upper bound. Neighbours are counted within 1.32 times the cation's usual distance to its three nearest anions, and their means are over the cations. The mean bond length averages each kind of bond's median. The formation energy is from the elements' crystals and molecules, whose runs had their own cutoff and k-meshes, with no correction. The electrons' responses are plain r²SCAN's. The spectrum is of independent electrons on a finer mesh, with the empty bands raised by HSE06's shift. Tauc's line is fitted where α is 30,000 to 200,000 per cm, and no gap is given where it ends well below the cells' lowest transitions. The index is at 633 nm, from ε∞ in a finite field, with that spectrum's dispersion.", "check_against_measurements": {"summary": "Against measurements on dense films and bulk glasses of oxides and oxynitrides, this method's mean error, and its root-mean-square error in a change, were: density 1% low and 5% (45 cases); Young's modulus 18% low and 21% (29 cases); index 1% high and 3% (34 cases); dielectric constant κ 3% low and 37% (76 cases); Tauc gap 13% low and 23% (31 cases, and 1 with no value). Over amorphous materials of all sorts, they were 1% high and 2% for 50 bond lengths, and 1% high and 13% for 53 coordination numbers. No formation energy or thermal conductivity was compared.", "properties": {"density": {"bar": "met", "least_change_taken_as_resolved": "12%"}, "Young's modulus": {"bar": "missed, with an error in a change of 21% (23% among films), against a bar of 11% and 64% for predicting no change", "least_change_taken_as_resolved": "26%"}, "refractive index": {"bar": "missed, with an error in a change of 4.1% among films, against a bar of 3.5% and 19% for predicting no change", "least_change_taken_as_resolved": "7%"}, "dielectric constant κ": {"bar": "missed, with an error in a change of 37% (45% among films), against a bar of 15% and 90% for predicting no change", "least_change_taken_as_resolved": "57%"}, "Tauc gap": {"bar": "missed, with an error in a change of 23%, against a bar of 9% and 39% for predicting no change", "least_change_taken_as_resolved": "26%"}, "mean bond length": {"bar": "missed, with an error in a change of 2.7% among films, against a bar of 2% and 22% for predicting no change", "least_change_taken_as_resolved": "4%"}, "mean coordination number": {"bar": "missed, with an error in a change of 13% (15% among films), against a bar of 10% and 69% for predicting no change", "least_change_taken_as_resolved": "17%"}}}, "atoms_in_the_cell": {"Al": 14, "Hf": 17, "O": 67, "Si": 6}, "density_g_per_cm3": 6.591, "youngs_modulus_gpa": 162.446, "mean_coordination": 5.514, "mean_bond_length_angstrom": 1.962, "formation_energy_ev_per_atom": -3.438, "static_dielectric_constant": 12.266, "refractive_index": 1.897, "tauc_gap_ev": 5.944, "bulk_modulus_gpa": 126.104, "shear_modulus_gpa": 63.194, "electronic_dielectric_constant": 3.52, "hse06_gap_between_levels_at_gamma_ev": 5.827, "failures": [], "structure_from_the_learned_potential": {"cubic_cell_side_angstrom": 10.558, "positions_angstrom": {"Al": [[7.868, 1.464, 10.547], [9.72, 6.606, 7.685], [5.364, 6.387, 10.208], [4.61, 2.645, 3.711], [6.408, 3.109, 6.049], [2.487, 3.476, 8.597], [0.88, 5.803, 10.339], [4.302, 4.827, 2.064], [8.368, 5.123, 9.536], [8.873, 2.376, 8.057], [2.924, 0.749, 5.001], [7.117, 0.851, 4.745], [5.358, 3.633, 9.86], [1.934, 1.797, 2.66]], "Hf": [[7.803, 8.971, 2.934], [3.43, 7.849, 5.246], [0.832, 9.388, 3.164], [6.049, 6.198, 4.218], [9.179, 3.903, 5.071], [0.387, 6.893, 5.211], [5.883, 9.143, 10.492], [6.22, 5.796, 7.283], [0.469, 2.621, 0.081], [1.281, 9.206, 7.625], [2.406, 8.323, 0.562], [9.378, 6.281, 2.148], [7.062, 3.82, 1.88], [3.272, 0.874, 9.958], [4.583, 9.741, 2.899], [9.67, 9.594, 0.132], [3.383, 4.409, 5.813]], "O": [[6.383, 0.032, 3.38], [2.41, 9.659, 9.338], [2.088, 3.467, 3.192], [6.333, 1.129, 6.447], [7.601, 10.256, 0.186], [0.895, 9.745, 1.121], [1.458, 8.695, 5.225], [7.294, 9.514, 7.587], [8.834, 8.113, 1.318], [9.278, 8.006, 6.496], [3.636, 2.392, 5.246], [10.33, 9.144, 8.911], [4.879, 7.818, 3.845], [2.253, 6.112, 5.113], [2.663, 8.683, 2.665], [5.947, 5.556, 2.302], [8.14, 2.002, 1.76], [0.226, 2.755, 5.276], [3.688, 1.137, 3.172], [10.218, 1.496, 7.485], [6.718, 7.484, 9.987], [0.104, 2.067, 2.212], [6.13, 8.766, 1.872], [5.148, 3.934, 6.943], [2.214, 6.867, 9.574], [2.719, 5.633, 2.076], [4.312, 7.701, 0.327], [2.247, 1.809, 0.926], [7.898, 9.689, 5.035], [8.084, 6.027, 7.951], [8.123, 3.059, 6.63], [2.877, 5.165, 7.74], [7.57, 1.353, 8.686], [4.033, 2.695, 9.203], [8.69, 1.694, 4.258], [9.972, 6.047, 9.393], [0.815, 7.227, 7.308], [1.781, 0.566, 6.465], [6.718, 7.481, 6.046], [9.399, 10.358, 2.608], [7.001, 4.861, 5.487], [3.113, 8.058, 7.304], [5.294, 0.056, 8.92], [9.913, 5.414, 6.171], [1.944, 3.149, 6.961], [7.8, 7.026, 3.475], [9.177, 3.453, 9.41], [4.444, 4.547, 4.033], [4.617, 6.231, 5.905], [6.269, 2.478, 4.391], [10.115, 7.908, 3.608], [6.482, 4.826, 9.18], [0.295, 5.486, 3.571], [1.656, 1.832, 9.147], [1.433, 0.586, 3.893], [0.35, 4.597, 1.29], [0.718, 7.107, 1.026], [5.044, 3.171, 2.069], [4.113, 10.209, 0.848], [8.506, 4.418, 3.22], [3.92, 9.859, 4.979], [4.74, 6.619, 8.538], [6.604, 2.724, 0.106], [1.476, 4.23, 9.774], [4.563, 4.918, 0.242], [8.185, 5.193, 0.785], [9.673, 1.088, 10.393]], "Si": [[7.812, 8.645, 6.292], [6.535, 0.36, 7.885], [9.282, 1.436, 2.772], [0.869, 1.975, 6.554], [3.137, 6.683, 8.236], [1.428, 4.801, 2.57]]}}, "structure_relaxed_by_dft": {"cubic_cell_side_angstrom": 10.544, "positions_angstrom": {"Al": [[7.85, 1.451, 0.001], [9.725, 6.601, 7.683], [5.359, 6.368, 10.192], [4.608, 2.645, 3.704], [6.402, 3.107, 6.048], [2.482, 3.473, 8.585], [0.884, 5.79, 10.334], [4.291, 4.822, 2.054], [8.357, 5.124, 9.516], [8.867, 2.362, 8.055], [2.935, 0.75, 4.996], [7.108, 0.849, 4.741], [5.347, 3.622, 9.827], [1.934, 1.796, 2.66]], "Hf": [[7.785, 8.961, 2.923], [3.432, 7.839, 5.233], [0.825, 9.38, 3.174], [6.044, 6.186, 4.204], [9.141, 3.91, 5.065], [0.389, 6.88, 5.206], [5.856, 9.127, 10.468], [6.211, 5.808, 7.277], [0.464, 2.62, 0.087], [1.28, 9.198, 7.602], [2.399, 8.305, 0.573], [9.359, 6.282, 2.138], [7.047, 3.817, 1.863], [3.254, 0.868, 9.937], [4.577, 9.723, 2.888], [9.65, 9.574, 0.125], [3.378, 4.406, 5.809]], "O": [[6.371, 0.033, 3.375], [2.399, 9.64, 9.32], [2.102, 3.466, 3.193], [6.325, 1.127, 6.437], [7.584, 10.235, 0.201], [0.888, 9.716, 1.122], [1.451, 8.686, 5.224], [7.291, 9.498, 7.583], [8.817, 8.111, 1.315], [9.29, 8.003, 6.487], [3.64, 2.392, 5.244], [10.317, 9.121, 8.893], [4.889, 7.81, 3.833], [2.258, 6.102, 5.096], [2.658, 8.666, 2.676], [5.936, 5.56, 2.278], [8.129, 2.001, 1.758], [0.212, 2.759, 5.271], [3.686, 1.134, 3.173], [10.202, 1.47, 7.469], [6.705, 7.475, 9.95], [0.109, 2.072, 2.218], [6.116, 8.753, 1.859], [5.148, 3.94, 6.941], [2.203, 6.861, 9.574], [2.714, 5.64, 2.071], [4.307, 7.684, 0.329], [2.237, 1.789, 0.926], [7.892, 9.682, 5.027], [8.086, 6.019, 7.932], [8.112, 3.052, 6.637], [2.861, 5.159, 7.721], [7.565, 1.343, 8.683], [4.023, 2.686, 9.178], [8.676, 1.698, 4.261], [9.966, 6.04, 9.386], [0.841, 7.202, 7.307], [1.791, 0.565, 6.456], [6.725, 7.47, 6.032], [9.392, 10.347, 2.615], [7.003, 4.851, 5.477], [3.112, 8.058, 7.291], [5.279, 0.058, 8.9], [9.897, 5.411, 6.166], [1.938, 3.147, 6.947], [7.789, 7.016, 3.459], [9.175, 3.449, 9.402], [4.453, 4.55, 4.028], [4.62, 6.234, 5.893], [6.261, 2.476, 4.388], [10.101, 7.893, 3.605], [6.473, 4.834, 9.176], [0.288, 5.478, 3.57], [1.642, 1.834, 9.129], [1.439, 0.591, 3.896], [0.352, 4.583, 1.292], [0.699, 7.09, 1.04], [5.032, 3.164, 2.062], [4.089, 10.181, 0.842], [8.484, 4.409, 3.203], [3.92, 9.841, 4.976], [4.717, 6.6, 8.527], [6.593, 2.715, 0.095], [1.488, 4.226, 9.774], [4.552, 4.897, 0.234], [8.172, 5.196, 0.775], [9.656, 1.083, 10.382]], "Si": [[7.817, 8.637, 6.285], [6.529, 0.358, 7.876], [9.271, 1.441, 2.776], [0.864, 1.969, 6.538], [3.11, 6.68, 8.223], [1.426, 4.798, 2.575]]}}, "run_times": ["melt and quench on the learned potential PET-MAD-S 1.6 (with VASP's single points, to correct its pressure), 6 runs (101 to 104 atoms): 2,910 to 8,757 s each on 4 vCPUs (AMD EPYC, Intel Xeon).", "r²SCAN+rVV10 relaxation in VASP, 6 runs (101 to 104 atoms): 232 to 738 s each on 16 vCPUs (AMD EPYC, Intel Xeon).", "r²SCAN response to a field in VASP, 4 runs (104 atoms): 679 to 1,542 s each on 16 vCPUs (AMD EPYC, Intel Xeon).", "r²SCAN+rVV10 force constants in VASP, 4 runs (104 atoms): 521 to 804 s each on 16 vCPUs (AMD EPYC, Intel Xeon).", "r²SCAN+rVV10 elastic constants in VASP, 6 runs (101 to 104 atoms): 720 to 1,093 s each on 16 vCPUs (AMD EPYC, Intel Xeon).", "HSE06 levels in VASP, 4 runs (104 atoms): 199 to 289 s each on 16 vCPUs (AMD EPYC).", "r²SCAN optical spectrum in VASP, 4 runs (104 atoms): 376 to 650 s each on 16 vCPUs (AMD EPYC, Intel Xeon)."]}